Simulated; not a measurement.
{"formula": "InNpCl5", "space_group": "C2/c", "property": "magnetic ordering temperature, exchange couplings and magnons", "method": {"name": "r²SCAN+U (U = 1 eV on Np) fit to collinear orders' energies, with a classical Monte Carlo", "program": "The DFT code and UppASD 6.0.2", "known_error": "Our tests had too few crystals with such spins to give its error."}, "notes": ["These values belong to the calculated collinear order, which may well not be the real one, and another order would have others.", "The couplings are from the energies of collinear orders, with the relaxed crystal held. 13 runs were made, in cells of up to 28 atoms. The k-meshes have 12 to 30 points.", "The Curie–Weiss temperature is much rougher than an ordering temperature, and can have the wrong sign where couplings compete.", "With the same couplings, quantum spins S would have mean-field and Curie–Weiss temperatures (S + 1)/S times as large as these classical ones.", "With a U the couplings and magnons may still be too strong. Classical spins order too low, which can hide that in the temperature.", "The remaining notes are on the crystal's structure and ground state.", "The ground state's moments on neptunium are the spins alone, without the orbital moments that spin–orbit coupling brings. The real moments on neptunium, and their order, may be quite different, or they may vanish.", "r²SCAN+U can choose the wrong magnetic order, or give one to a crystal that really has none."], "caution": "Some of these results are doubtful; see the notes after them.", "structure": {"cell": {"a": 11.881, "b": 8.426, "c": 10.548, "beta": 113.6}, "sites": [["In", "4e", 0, 0.4782, 0.25], ["Np", "4a", 0, 0, 0], ["Cl", "4e", 0, 0.0802, 0.25], ["Cl", "8f", 0.0799, 0.2857, 0.9957], ["Cl", "8f", 0.2193, 0.1048, 0.6227]], "relaxed_in": "r²SCAN+U (U = 1 eV on Np)", "starting_structure": "a calculated one from the Alexandria database"}, "values": {"curie_temperature_K": null}, "ground_state": {"method": "r²SCAN+U", "program": "dft", "energy_above_hull_meV_per_atom": 197, "magnetic_order": "ferromagnetic", "kind_of_order_is_decided_in_this_method": false}, "notes_on_the_results": {"notes": ["The fit is too poor for any of the figures below to be given as a value. Such a misfit comes from couplings of more than two spins, from orbitals that are filled differently in different orders, or from longer couplings than could be fitted.", "They are fitted to E = −Σ J e·e over pairs of unit vectors, so a positive J favours parallel spins. There are 5 couplings, out to 8.4 Å, which take in those of longer bonds. Of the couplings, 4 are too small to tell from none, and taken as none. The fit misses the energies by 0.11 meV per spin, where those energies span 0.46 meV per spin. The spins are Np 3.0 μB, by the orders' net moments. Spin–orbit coupling is left out, and the functional describes the f moments of Np badly, so what follows may be far from the truth.", "The chief couplings in meV, each with the first atom's number of such neighbours: Np–Np +0.05 (2 at 5.27 Å).", "All of one atom's couplings add up to: Np +0.10 meV.", "In the model this order is stable against every small turn, so no spiral, canting or other order lies lower.", "In a classical Monte Carlo (UppASD) it orders at 0.01 K, against 0.39 K in mean field. Its couplings of over a twentieth of the strongest join the spins only into chains. The Monte Carlo's figure then rests on what little holds the order together, and on the shape of the sample that was simulated, so it isn't given as a value. Whether and where the real crystal orders would also depend on quantum fluctuations and on the anisotropy, which is left out. The Curie–Weiss temperature is +0.39 K for these classical spins.", "Magnons, by UppASD's linear spin-wave theory without anisotropy: their band is 0.14 meV wide, and some spins twist almost freely, at least in one direction, so no stiffness is given for the long waves.", "The remaining notes are on the crystal's structure and ground state.", "The magnetic order is undecided, since the lowest states are too close to rank with confidence.", "The gap depends on the order: in r²SCAN+U and on the same k-points, another state, with opposed spins and no net moment, has a gap that is 0.16 eV wider."]}, "run_times": {"this_property": ["r²SCAN+U single point, 12 runs (spin-polarised): from 41 s (14 atoms, 30 k-points) to 1.9 min (28 atoms, 12 k-points) on 16 vCPUs (Intel Xeon), summing to 15 min.", "r²SCAN+U single point (14 atoms, 30 k-points, spin-polarised): 1.8 min on 4 vCPUs (Intel Xeon).", "UppASD, classical Heisenberg Monte Carlo temperature scan with the model's ground state and spin waves (2 spins and 2 couplings per cell, supercells of some thousands of spins): 26 s on 16 vCPUs (AMD EPYC).", "Together these used 4.3 vCPU-hours."]}}